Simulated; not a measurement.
{"formula": "Mg14MnVO16", "space_group": "P4/mmm", "property": "refractive index and optical absorption", "method": {"name": "r²SCAN+U by independent particles, moved to HSE06's gap, without excitons, local fields, phonons or spin–orbit coupling", "program": "dft", "known_error": "We have no test on magnets, and in our tests on 54 other crystals with direct gaps over 1.2 eV, it missed the refractive index measured below the gap by 3% on average."}, "notes": ["In a magnet one shift for all transitions is crude, and those within an ion's own shell, which colour many such crystals, are missing.", "The onsets share the error of HSE06's gap. In our tests on 44 magnetic insulators of 3d metals, HSE06 missed the measured gap, mostly an edge of absorption, by 0.7 eV on average, and was usually too wide.", "The remaining notes are on the crystal's structure and ground state.", "In our tests on oxides, the gap in r²SCAN with a U missed measured ones by 0.5 eV on average, and was about as often too wide as too narrow.", "r²SCAN+U can choose the wrong magnetic order, or give one to a crystal that really has none."], "caution": "The crystal's structure or ground state is in some doubt; see the notes after the results.", "structure": {"cell": {"a": 8.465, "c": 4.233}, "sites": [["Mg", "2e", 0, 0.5, 0.5], ["Mg", "4k", 0.2506, 0.2506, 0.5], ["Mg", "4l", 0.2521, 0, 0], ["Mg", "4n", 0.2492, 0.5, 0], ["Mn", "1b", 0, 0, 0.5], ["V", "1d", 0.5, 0.5, 0.5], ["O", "1a", 0, 0, 0], ["O", "1c", 0.5, 0.5, 0], ["O", "2f", 0, 0.5, 0], ["O", "4j", 0.25, 0.25, 0], ["O", "4m", 0.2568, 0, 0.5], ["O", "4o", 0.2462, 0.5, 0.5]], "relaxed_in": "r²SCAN+U (U = 1.7 eV on Mn and 1 eV on V)", "starting_structure": "a calculated one from the Materials Project"}, "values": {"refractive_index_at_long_wavelengths": 1.76, "electronic_permittivity": 3.08, "refractive_index_at_589_nm": 1.78, "refractive_index_at_589_nm_by_polarisation": {"across c": 1.77, "along c": 1.79}, "birefringence_at_long_wavelengths": 0.014, "birefringence_at_589_nm": 0.017, "abbe_number": 52, "onset_of_direct_absorption_at_1_per_μm_eV": 4.23, "onset_above_band_gap_eV": 1.15, "onset_of_direct_absorption_at_10_per_μm_eV": 5.15, "direct_absorption_at_589_nm_per_μm": 0, "efficiency_of_an_ideal_solar_cell_0.5_μm_thick_by_direct_absorption_percent": 0.1}, "ground_state": {"method": "r²SCAN+U", "program": "dft", "energy_above_hull_meV_per_atom": 20, "magnetic_order": "antiferromagnetic"}, "notes_on_the_results": {"notes": ["Every transition is moved up by 0.69 eV, which makes the least direct gap 3.12 eV, as in HSE06. The band gap in HSE06 is 3.07 eV, and without phonons nothing is absorbed between the two. The calculated cell, of 64 atoms, is nearly 32 copies of a smaller one, whose bands it folds together, so the least direct gap here may be an indirect gap of that smaller cell.", "The transition across r²SCAN+U's least direct gap is forbidden or nearly so: its Kane energy 2|p|²/m is under 0.01 eV. No transition at that point up to 3.0 eV higher has a mean Kane energy of 1 eV.", "Direct absorption that is under 1 per μm, but can still matter in a thick piece, begins at the least direct gap of 3.12 eV.", "Some polarisation reaches 1 per μm at 4.22 eV, and each has done so by 5.04 eV. But they don't all reach it at once until 5.21 eV. By axis, it is first reached at 4.22 eV across c and 5.03 eV along c.", "Up to 10 eV, the mean ε₂, smoothed by 0.1 eV, has a peak of 0.57 at 5.2 eV.", "Sunlight (AM1.5G) offers 1.5 mA/cm² above the band gap of 3.07 eV, of which a film 500 nm thick on a mirror, with no reflection at its front, absorbs 0.0. With only the radiative loss of a perfect absorber with that gap, a film's efficiency would be 0.1%.", "The remaining notes are on the crystal's structure and ground state.", "The lowest calculated mixture of competing phases rests on the fitted energy of Mn, with which that metal's compounds are usually off by 0.1 eV for each of its atoms, and seldom by over 0.3. Alloys and other metal-rich compounds of Mn are left out in r²SCAN+U, and one of them might lower the mixture."]}, "run_times": {"this_property": ["HSE06 single point with band energies (64 atoms, 8 k-points, bands at 3 k-points, spin-polarised): 43 s on 32 vCPUs (AMD EPYC).", "r²SCAN+U single point with independent-particle optics (64 atoms, 5×5×5 k-mesh, 434 bands, k·p interpolation between the k-points, spin-polarised): 2.8 min on 16 vCPUs (AMD EPYC).", "r²SCAN+U single point with independent-particle optics (64 atoms, 5×5×5 k-mesh, 1 k-point for the optics, 102 empty bands, spin-polarised): 60 s on 16 vCPUs (AMD EPYC).", "Together these used 84 vCPU-minutes."]}}